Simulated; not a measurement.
{"formula": "MgZrSe3", "space_group": "P2_1/m", "property": "electric field gradients and quadrupole couplings", "method": {"name": "r²SCAN+rVV10", "program": "dft", "known_error": "In our tests on 74 crystals, 83 quadrupole couplings of various elements lay typically 10% from the measured ones, and within 25% four times in five, though small ones can be far off."}, "notes": ["The gradients are for atoms at rest. Vzz is the tensor's principal value of largest size. A coupling is the size of eQVzz/h, for the isotope's tabulated quadrupole moment Q (Stone, IAEA, INDC(NDS)-0833, 2021). A site's number counts its element's sites in the structure's order."], "caution": "Some of these results are doubtful; see the notes after them.", "values": {"sites": {"Mg": {"Vzz_1e21_V_per_m2": -0.142, "asymmetry": 0.39, "Vzz_axis": "towards a neighbouring Se", "isotope": "25Mg", "quadrupole_coupling_size_MHz": 0.686, "highest_NQR_line_MHz": 0.2}, "Zr": {"Vzz_1e21_V_per_m2": -2.4, "asymmetry": 0.53, "isotope": "91Zr", "quadrupole_coupling_size_MHz": 10.2, "highest_NQR_line_MHz": 2.92}, "Se1": {"Vzz_1e21_V_per_m2": -4.99, "asymmetry": 0.28}, "Se2": {"Vzz_1e21_V_per_m2": -6.53, "asymmetry": 0.87}, "Se3": {"Vzz_1e21_V_per_m2": 1.9, "asymmetry": 0.37}}}, "structure": {"cell": {"a": 6.796, "b": 3.845, "c": 9.387, "beta": 101.65}, "sites": [["Mg", "2e", 0.2168, 0.25, 0.47], ["Zr", "2e", 0.3483, 0.25, 0.8364], ["Se", "2e", -0.0132, 0.25, 0.678], ["Se", "2e", 0.5392, 0.25, 0.3425], ["Se", "2e", 0.7358, 0.25, -0.01]], "relaxed_in": "r²SCAN+rVV10", "starting_structure": "a calculated one from the Alexandria database"}, "ground_state": {"method": "r²SCAN+rVV10", "program": "dft", "energy_above_hull_meV_per_atom": 50, "magnetic_order": "none"}, "notes_on_the_results": {"notes": ["Where the asymmetry is near 1, Vzz's sign and axis say little.", "The remaining notes are on the crystal's structure and ground state.", "The crystal's relaxation moved far from the starting structure.", "At its size, the gap in r²SCAN+rVV10 is typically 20 to 40% too narrow, by our tests, and can be under half the real one."]}, "run_times": {"this_property": ["r²SCAN+rVV10 single point with electric field gradients (10 atoms, 160 k-points): 25 s on 4 vCPUs (AMD EPYC)."]}}